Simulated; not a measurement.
{"formula": "Na2NpTeO7", "space_group": "Ama2", "property": "refractive index and optical absorption", "method": {"name": "r²SCAN by independent particles, moved to HSE06's gap, without excitons, local fields, phonons or spin–orbit coupling", "program": "dft", "known_error": "We have no test on magnets, and in our tests on 54 other crystals with direct gaps over 1.2 eV, it missed the refractive index measured below the gap by 3% on average."}, "notes": ["Spin–orbit coupling, which is left out, splits a partly filled f shell, and may change the gap and this spectrum markedly.", "The onsets share the error of HSE06's gap. We have no test on such magnets, and in our tests on four magnetic dioxides of actinides HSE06 missed the measured gap by 0.3 eV on average.", "Coordinates of k are in the reciprocal axes of the conventional cell.", "The remaining notes are on the crystal's structure and ground state.", "A partly filled 5f shell has several states in r²SCAN, and a calculation can end in one that is up to 0.1 eV per atom above the lowest, with another gap and another ranking of the magnetic orders.", "The ground state's moments on neptunium are the spins alone, without the orbital moments that spin–orbit coupling brings. The real moments on neptunium, and their order, may be quite different, or they may vanish.", "r²SCAN puts the filled 5f levels of neptunium too high and the empty ones too low, so the real gap may be much wider than r²SCAN's, as it was by 1.5 to 2 eV in our tests of three dioxides.", "With spin–orbit coupling a gap in r²SCAN is usually too narrow, so it needn't be nearer the real one than the gap without.", "r²SCAN can choose the wrong magnetic order, or give one to a crystal that really has none."], "caution": "Some of these results are doubtful; see the notes after them.", "structure": {"cell": {"a": 7.505, "b": 10.394, "c": 7.507}, "sites": [["Na", "4a", 0, 0, 0], ["Na", "4b", 0.25, 0.23, 0.2677], ["Np", "4b", 0.25, 0.2397, 0.7554], ["Te", "4a", 0, 0, 0.5242], ["O", "4b", 0.25, 0.0533, 0.529], ["O", "4b", 0.25, 0.1512, 0.9673], ["O", "4b", 0.25, 0.3285, 0.5466], ["O", "8c", 0.0168, 0.3711, 0.2017], ["O", "8c", 0.0454, 0.3785, 0.84]], "relaxed_in": "r²SCAN", "starting_structure": "a guess, made by putting other elements into another crystal's structure, and relaxing or resizing it with learned potentials"}, "values": {"refractive_index_at_long_wavelengths": 1.89, "electronic_permittivity": 3.57, "refractive_index_at_589_nm": 1.94, "refractive_index_at_589_nm_by_polarisation": {"along a": 1.93, "along b": 1.95, "along c": 1.93}, "birefringence_at_long_wavelengths": 0.021, "birefringence_at_589_nm": 0.021, "abbe_number": 26, "onset_of_direct_absorption_at_1_per_μm_eV": 3.59, "onset_above_band_gap_eV": 0.11, "onset_of_direct_absorption_at_10_per_μm_eV": 4.29, "direct_absorption_at_589_nm_per_μm": 0, "efficiency_of_an_ideal_solar_cell_0.5_μm_thick_by_direct_absorption_percent": 0.8}, "ground_state": {"method": "r²SCAN", "program": "dft", "energy_above_hull_meV_per_atom": 0, "magnetic_order": "antiferromagnetic", "kind_of_order_is_decided_in_this_method": false}, "notes_on_the_results": {"notes": ["Every transition is moved up by 1.94 eV, which makes the least direct gap 3.48 eV, as in HSE06. That is also its band gap.", "The transition across r²SCAN's least direct gap, at the zone-boundary point k = (0.5, 0, 0), is forbidden or nearly so: its Kane energy 2|p|²/m is under 0.01 eV. No transition at that point up to 3.0 eV higher has a mean Kane energy of 1 eV.", "Some polarisation reaches 1 per μm at 3.51 eV, and each has done so by 3.60 eV. But they don't all reach it at once until 4.08 eV. By axis, it is first reached at 3.51 eV along a, 3.57 eV along b and 3.59 eV along c.", "Up to 10 eV, the mean ε₂, smoothed by 0.1 eV, has peaks of 1.4 at 4.4 eV, 2.6 at 5.2 eV and 2.4 at 8.6 eV.", "The shift exceeds the gap that it corrects, so the strength of the absorption near the edge is uncertain. Where that absorption is strong, the index is uncertain too, even at long wavelengths. In a magnet one shift for all transitions is crude, and those within an ion's own shell, which colour many such crystals, are missing. With Np, spin–orbit coupling could lower the edge by anything from almost nothing to about 1.2 eV, and no value from this spectrum is corrected for that. If p, d or f levels of Np and Te form a band edge, spin–orbit coupling mixes them, which can brighten a weak or forbidden transition, though not one that parity forbids, and can shrink the spread between polarisations. r²SCAN misplaces the f levels of Np, so the transitions from or to them are unreliable.", "The remaining notes are on the crystal's structure and ground state.", "The magnetic order is undecided, since the lowest states are too close to rank with confidence.", "The gap depends on the order: in r²SCAN and on the same k-points, another state, with a net moment of 1.0 μB per formula unit, has a gap that is 0.06 eV narrower."]}, "run_times": {"this_property": ["HSE06 single point with band energies, 2 runs (22 atoms, 36 k-points, spin-polarised): 6.7 min (bands at 5 k-points) and 7.6 min (bands at 4 k-points) on 16 vCPUs (Intel Xeon).", "PBEsol+U single point, 2 runs (22 atoms, 8 k-points, spin-polarised): 11 to 15 s each on 4 vCPUs (AMD EPYC).", "PBEsol+U search for the lowest filling of the orbitals (22 atoms, 8 k-points, spin-polarised, light settings): 37 s on 4 vCPUs (AMD EPYC).", "r²SCAN single point with independent-particle optics, 2 runs (22 atoms, 128 k-points, spin-polarised): 2.2 min (1 k-point for the optics, 56 empty bands) and 19 min (88 empty bands, k·p interpolation between the k-points) on 16 vCPUs (Intel Xeon).", "Together these used 9.7 vCPU-hours."]}}